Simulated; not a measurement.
{"formula": "HfTi3Ru2", "space_group": "P4/mmm", "property": "Mössbauer parameters", "of": {"nucleus": "99Ru"}, "method": {"name": "r²SCAN", "program": "dft", "known_error": "In our tests its isomer shifts missed 11 measured ones by 0.06 mm/s on average, of a range of 1.9."}, "notes": ["The parameters are for atoms at rest. Velocities are for the γ ray of 89.4 keV. The coupling is eQVzz, for the excited level's tabulated quadrupole moment Q of +231 mb (Stone, IAEA, INDC(NDS)-0833, 2021).", "The isomer shift is against Ru metal, from the density at the nucleus by a straight line that is fitted to the measured shifts of 11 sites. Four of those are complex ions, which we calculated in salts of our own choice. We haven't compared this nucleus's calculated couplings with measured ones.", "Spin–orbit coupling is left out, which can move the gradients at and beside Hf. In our tests it moved some heavy elements' by next to nothing, and Bi's in Bi₂Se₃ by over half."], "caution": "Some of these results are doubtful; see the notes after them.", "values": {"sites": {"Ru": {"isomer_shift_mm_per_s": 0.03, "quadrupole_coupling_mm_per_s": -0.01}}}, "structure": {"cell": {"a": 3.089, "c": 10.08}, "sites": [["Hf", "1a", 0, 0, 0], ["Ti", "1d", 0.5, 0.5, 0.5], ["Ti", "2h", 0.5, 0.5, 0.1996], ["Ru", "2g", 0, 0, 0.3479]], "relaxed_in": "r²SCAN", "starting_structure": "a calculated one from the Alexandria database"}, "ground_state": {"method": "r²SCAN", "program": "dft", "energy_above_hull_meV_per_atom": 49, "magnetic_order": "none"}, "notes_on_the_results": {"notes": ["At Ru, a coarser mesh of k-points changes the quadrupole coupling by 0.01 mm/s.", "So its gradient, in 10²¹ V/m², isn't given as a value: Vzz = −0.145 along c and η = 0.", "By Löwdin's projections, Ru's d orbitals hold 7.44 electrons, and dxy + dx²−y² − (dxz + dyz)/2 − dz² is −0.03, with z along the axis of Vzz. These counts move charge from anions to cations, so they compare only between sites with like neighbours, and to about 0.03 electron. A positive imbalance makes Vzz more positive, but uneven p orbitals, which aren't counted, often outweigh it."]}, "run_times": {"this_property": ["r²SCAN single point with electric field gradients (6 atoms, 4,056 k-points): 24 s on 16 vCPUs (Intel Xeon).", "r²SCAN single point with electric field gradients (6 atoms, 1,936 k-points): 44 s on 4 vCPUs (Intel Xeon).", "r²SCAN single point (6 atoms, 968 k-points): 22 s on 4 vCPUs (Intel Xeon).", "Together these used 11 vCPU-minutes."]}}